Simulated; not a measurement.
{"formula": "NiMnTe2", "space_group": "P2_1/c", "property": "band gap", "method": {"name": "HSE06, without phonons or spin–orbit coupling", "program": "dft", "known_error": "In our tests HSE06 left no gap in two magnets that are measured to have one of about 1 eV or more."}, "notes": ["The calculation keeps the crystal's symmetry, so it could miss a gap that needs orbitals or charges to order, or atoms to pair.", "The remaining notes are on the crystal's structure and ground state.", "r²SCAN+rVV10 can give a metal moments that are too large, or that the real one lacks, and can choose the wrong order."], "values": {"band_gap_eV": 0.0}, "structure": {"cell": {"a": 8.045, "b": 6.313, "c": 7.984, "beta": 117.17}, "sites": [["Ni", "4e", 0.1186, 0.1461, 0.0618], ["Mn", "4e", 0.0229, 0.5274, 0.8067], ["Te", "4e", 0.2175, 0.746, 0.6383], ["Te", "4e", 0.3089, 0.2441, 0.8982]], "relaxed_in": "r²SCAN+rVV10", "starting_structure": "a calculated one from the Alexandria database"}, "ground_state": {"method": "r²SCAN+rVV10", "program": "dft", "energy_above_hull_meV_per_atom": 58, "band_gap_eV": 0.0, "band_gap_with_spin_orbit_eV": 0.0, "magnetic_order": "ferrimagnetic"}, "notes_on_the_results": {"notes": ["It isn't counted as a half-metal in HSE06: the minority spin has a gap of 0.85 eV, but the Fermi level lies at or beyond its lower edge."]}, "run_times": {"this_property": ["HSE06 single point with band energies, 2 runs (16 atoms, 60 k-points, bands at 11 k-points, spin-polarised): 2.5 to 3.4 min each on 32 vCPUs.", "PBEsol+U single point, 2 runs (16 atoms, 8 k-points, spin-polarised): 6 s each on 4 vCPUs (AMD EPYC).", "PBEsol+U search for the lowest filling of the orbitals (16 atoms, 8 k-points, spin-polarised, light settings): 10 s on 4 vCPUs (AMD EPYC).", "Together these used 3.2 vCPU-hours."]}}